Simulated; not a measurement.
{"material": "Ru₂B₃ on AlN(0001)", "family": "contacts to nitride semiconductors", "design": {"semiconductor": "AlN", "face": "(0001)", "contact": "Ru2B3"}, "name": "Ru₂B₃ on AlN(0001)", "semiconductor": "AlN", "semiconductor_face": "(0001)", "contact": "Ru2B3", "contact_structure": "relaxed from COD 1510952", "contact_space_group": "P6_3/mmc", "spin": "none, so any magnetic order is left out", "terminating_element": null, "segregated_element": null, "method": "Periodic cells of alternating semiconductor and contact, each with two interfaces and its own orientation of the contact, which takes the strain. The learned potential PET-MAD chose each cell's endings and arrangement. Our DFT code then relaxed all but the semiconductor's middle in r²SCAN (PAW, 480 eV). A barrier joins r²SCAN's Fermi level to the bulk's HSE06 band edges through the electrostatic potential in that middle, with spin–orbit coupling in the valence edge. It is the named face's, and the interface energy is the mean of that face's and the opposite one's. The interface energy is against the bulk semiconductor and the strained contact, whose strain energy is the learned potential's, at the chemical potentials given, which are in the middle of any range that is left free, and against the pure element for any added atoms. That with no reservoir has each cell at the potentials that favour it least, of those that the two crystals allow. A relaxation has settled once its forces are under 0.12 eV/Å and the next step promises under 0.03 eV, or once they are under 0.35 eV/Å and two steps have gained under 0.03 eV.", "check_against_measurements": {"summary": "This method failed its comparison with measurements on such contacts. Against published electron barriers of 13 contacts on GaN and AlN, it was 1.16 eV off (root mean square), though studies of n-type and p-type layers differ by more than that among themselves. Within one study, the difference between two contacts was 1.00 eV off, which is worse than the 0.42 eV of predicting none. AlGaN₂, BN, most compounds and interface energies are unchecked. That comparison came before the search was made to favour stoichiometric faces, and a rerun of most of its cases was still worse than predicting none. The calculated gaps of GaN and AlN are 3.15 and 5.61 eV, against a measured 3.43 (Liu et al., MRS Proceedings) and 6.02 (Physical Review B 82, 075208, 2010). So these values are this method's, and aren't known to be a real contact's.", "properties": {}}, "notes": ["with one cell, the barrier is that of the arrangement found, and another search could give a different one", "on this polar face the barrier is rough, as the potential's slope in the semiconductor's middle is followed in a straight line to the face", "every interface is clean and at 0 K; the search lets the outer 3 to 4 Å of each crystal mix, which for a reactive metal can take up most or all of the contact, as that may be only 11 Å thick", "the search is short and can miss the lowest arrangement, and the barriers have no image lowering or band bending", "the k-mesh is shifted to leave out the zone's centre, so states at a band's very edge aren't sampled; a negative barrier means that the Fermi level lies in the band, and its size is rough", "VASP supplied the band edges' small steps from the k-mesh to the true extrema, and the spin–orbit shift", "in choosing the cells, any more or less N than a stoichiometric face has was priced at whichever end of the semiconductor's range of chemical potentials favours it least", "the search could add or remove outer atoms, so the element that meets the contact needn't be the one that usually ends this face"], "electron_barrier_eV": 1.31, "hole_barrier_eV": 4.3, "hse06_band_gap_eV": 5.61, "interface_energy_J_per_m2": 1.86, "interface_energy_with_no_reservoir_J_per_m2": 1.86, "values_are": "means over the cells", "cells_without_a_result": 0, "barrier_standard_error_eV": 0.27, "barrier_standard_error_is": "from the 0.27 eV by which such a contact's cells usually scatter", "chemical_potentials_against_the_elements_eV": {"Al": -1.63, "N": -1.63, "Ru": -0.45, "B": -0.3}, "cells": [{"contact_face": "(0001)", "contact_strains_percent": [6.8, 6.8], "area_angstrom2": 25.1, "formula": "Al27B27N27Ru18", "electron_barrier_eV": 1.31, "hole_barrier_eV": 4.3, "interface_energy_J_per_m2": 1.86, "rough_electron_barrier_at_the_opposite_face_eV": 2.58, "k_mesh": [6, 6, 1], "largest_force_eV_per_angstrom": 0.048, "relaxation_settled": true, "thickest_mixed_layer_angstrom": 0.0, "contact_atoms": 45, "contact_atoms_over_3.6_angstrom_from_the_semiconductors": 33, "structure_from_the_learned_potential": {"lattice_angstrom": [[0.0, 5.38, 0.0], [-4.659, -2.69, 0.0], [-1.556, -2.688, 41.227]], "species": ["B", "B", "B", "Ru", "Ru", "Ru", "B", "B", "B", "N", "N", "N", "Al", "Al", "Al", "N", "N", "N", "Al", "Al", "Al", "N", "N", "N", "Al", "Al", "Al", "N", "N", "N", "Al", "Al", "Al", "N", "N", "N", "Al", "Al", "Al", "N", "N", "N", "Al", "Al", "Al", "N", "N", "N", "Al", "Al", "Al", "N", "N", "N", "Al", "Al", "Al", "N", "N", "N", "Al", "Al", "Al", "Ru", "Ru", "Ru", "B", "B", "B", "B", "B", "B", "Ru", "Ru", "Ru", "B", "B", "B", "Ru", "Ru", "Ru", "B", "B", "B", "B", "B", "B", "Ru", "Ru", "Ru", "B", "B", "B", "Ru", "Ru", "Ru", "B", "B", "B"], "cartesian_positions_angstrom": [[-4.656, 2.681, -14.442], [-3.103, -0.009, -14.442], [-1.55, 2.681, -14.442], [-3.104, 1.784, -13.065], [-4.657, -0.906, -13.065], [-1.551, 4.474, -13.065], [-1.552, 2.685, -11.695], [-3.105, -0.005, -11.695], [-4.658, 2.685, -11.695], [-1.551, 2.687, -10.232], [-3.104, -0.002, -10.232], [-4.657, 2.687, -10.232], [-1.552, 4.481, -9.672], [-4.657, -0.899, -9.672], [-3.104, 1.791, -9.672], [-1.553, -0.898, -7.796], [0.0, 1.792, -7.796], [-3.106, 1.792, -7.796], [-3.106, -0.001, -7.164], [-0.0, -0.001, -7.164], [-1.553, 2.689, -7.164], [-3.106, -0.001, -5.285], [-0.0, -0.0, -5.285], [-1.553, 2.689, -5.285], [-0.0, 1.793, -4.668], [-1.553, 4.482, -4.668], [-3.106, 1.792, -4.668], [0.0, 1.793, -2.781], [-1.553, 4.483, -2.781], [-3.106, 1.793, -2.781], [-3.106, 0.0, -2.193], [0.0, 0.0, -2.193], [-1.553, 2.69, -2.193], [-3.106, 0.0, -0.294], [0.0, 0.0, -0.294], [-1.553, 2.69, -0.294], [0.0, 1.793, 0.294], [-1.553, 4.483, 0.294], [-3.106, 1.793, 0.294], [0.0, 1.793, 2.193], [-1.553, 4.483, 2.193], [-3.106, 1.793, 2.193], [-3.106, 0.0, 2.781], [0.0, 0.0, 2.781], [-1.553, 2.69, 2.781], [-3.106, 0.0, 4.696], [-0.0, 0.0, 4.696], [-1.553, 2.69, 4.696], [-0.0, 1.794, 5.256], [-1.553, 4.483, 5.256], [-3.106, 1.794, 5.256], [-3.105, 1.794, 7.184], [0.001, 1.795, 7.184], [-1.552, -0.896, 7.184], [0.0, 0.002, 7.726], [-3.105, 0.002, 7.726], [-1.552, 2.691, 7.726], [-0.001, 0.001, 9.665], [-3.107, 0.001, 9.664], [-1.554, 2.691, 9.664], [-1.555, -0.895, 10.242], [-3.107, 1.794, 10.242], [-0.002, 1.794, 10.242], [-0.001, -0.002, 12.228], [-3.107, -0.002, 12.228], [-1.554, 2.688, 12.228], [-3.106, 1.791, 13.514], [-0.0, 1.791, 13.514], [-1.553, 4.481, 13.514], [-3.106, -0.004, 14.307], [0.0, 5.375, 14.307], [-1.553, 2.686, 14.307], [-1.553, 4.477, 15.656], [-3.106, 1.788, 15.656], [0.0, 1.788, 15.656], [-4.657, 2.686, 17.038], [-1.551, 2.686, 17.038], [-3.104, -0.004, 17.038], [-1.551, 4.477, 18.416], [-3.104, 1.788, 18.416], [-4.656, -0.902, 18.416], [-4.657, 2.685, 19.768], [-1.551, 2.685, 19.768], [-3.104, -0.004, 19.768], [-1.551, 4.48, 20.555], [-3.104, 1.79, 20.555], [-4.657, -0.9, 20.555], [-4.657, 2.685, 21.908], [-1.551, 2.685, 21.908], [-3.104, -0.005, 21.908], [-1.551, 4.479, 23.284], [-3.104, 1.789, 23.284], [-4.657, -0.901, 23.284], [-0.0, 5.374, 24.657], [-1.553, 2.684, 24.657], [-3.106, -0.006, 24.657], [-1.553, 4.477, 26.005], [-3.106, 1.787, 26.005], [-0.0, 1.787, 26.005]]}, "structure_relaxed_in_r2scan": {"lattice_angstrom": [[0.0, 5.38, 0.0], [-4.659, -2.69, 0.0], [-1.553, -2.692, 41.198]], "species": ["B", "B", "B", "Ru", "Ru", "Ru", "B", "B", "B", "N", "N", "N", "Al", "Al", "Al", "N", "N", "N", "Al", "Al", "Al", "N", "N", "N", "Al", "Al", "Al", "N", "N", "N", "Al", "Al", "Al", "N", "N", "N", "Al", "Al", "Al", "N", "N", "N", "Al", "Al", "Al", "N", "N", "N", "Al", "Al", "Al", "N", "N", "N", "Al", "Al", "Al", "N", "N", "N", "Al", "Al", "Al", "Ru", "Ru", "Ru", "B", "B", "B", "B", "B", "B", "Ru", "Ru", "Ru", "B", "B", "B", "Ru", "Ru", "Ru", "B", "B", "B", "B", "B", "B", "Ru", "Ru", "Ru", "B", "B", "B", "Ru", "Ru", "Ru", "B", "B", "B"], "cartesian_positions_angstrom": [[-4.658, 2.688, -14.418], [-3.105, -0.002, -14.418], [-1.552, 2.688, -14.418], [-3.106, 1.792, -13.053], [-4.66, -0.897, -13.053], [-1.554, 4.482, -13.053], [-1.552, 2.689, -11.67], [-3.105, -0.001, -11.67], [-4.658, 2.689, -11.67], [-1.553, 2.689, -10.183], [-3.106, -0.001, -10.183], [-4.659, 2.689, -10.183], [-1.553, 4.482, -9.671], [-4.659, -0.897, -9.671], [-3.106, 1.792, -9.671], [-1.553, -0.897, -7.759], [0.0, 1.793, -7.759], [-3.106, 1.793, -7.759], [-3.106, -0.0, -7.173], [0.0, -0.0, -7.173], [-1.553, 2.689, -7.173], [-3.106, -0.0, -5.267], [0.0, -0.0, -5.267], [-1.553, 2.69, -5.267], [0.0, 1.793, -4.686], [-1.553, 4.483, -4.686], [-3.106, 1.793, -4.686], [0.0, 1.793, -2.781], [-1.553, 4.483, -2.781], [-3.106, 1.793, -2.781], [-3.106, 0.0, -2.193], [0.0, 0.0, -2.193], [-1.553, 2.69, -2.193], [-3.106, 0.0, -0.294], [0.0, 0.0, -0.294], [-1.553, 2.69, -0.294], [0.0, 1.793, 0.294], [-1.553, 4.483, 0.294], [-3.106, 1.793, 0.294], [0.0, 1.793, 2.193], [-1.553, 4.483, 2.193], [-3.106, 1.793, 2.193], [-3.106, 0.0, 2.781], [0.0, 0.0, 2.781], [-1.553, 2.69, 2.781], [-3.106, -0.0, 4.687], [0.0, -0.0, 4.687], [-1.553, 2.689, 4.687], [0.0, 1.793, 5.269], [-1.553, 4.482, 5.269], [-3.106, 1.793, 5.269], [-3.105, 1.792, 7.178], [0.0, 1.792, 7.178], [-1.552, -0.898, 7.178], [0.001, -0.001, 7.761], [-3.105, -0.001, 7.761], [-1.552, 2.689, 7.761], [0.001, -0.002, 9.667], [-3.105, -0.002, 9.667], [-1.552, 2.688, 9.667], [-1.552, -0.898, 10.286], [-3.105, 1.792, 10.286], [0.001, 1.792, 10.286], [0.003, -0.003, 12.217], [-3.103, -0.003, 12.217], [-1.55, 2.686, 12.217], [-3.106, 1.791, 13.516], [0.0, 1.791, 13.516], [-1.553, 4.481, 13.516], [-3.105, -0.003, 14.334], [0.001, 5.377, 14.334], [-1.552, 2.687, 14.334], [-1.552, 4.48, 15.637], [-3.105, 1.791, 15.637], [0.0, 1.791, 15.637], [-4.662, 2.689, 17.025], [-1.556, 2.689, 17.025], [-3.109, -0.001, 17.025], [-1.554, 4.481, 18.389], [-3.107, 1.791, 18.389], [-4.66, -0.899, 18.389], [-4.659, 2.687, 19.72], [-1.553, 2.687, 19.72], [-3.106, -0.003, 19.72], [-1.552, 4.48, 20.543], [-3.106, 1.79, 20.543], [-4.658, -0.9, 20.543], [-4.658, 2.686, 21.87], [-1.552, 2.686, 21.87], [-3.104, -0.004, 21.87], [-1.551, 4.479, 23.278], [-3.104, 1.789, 23.278], [-4.657, -0.901, 23.278], [0.001, 5.376, 24.623], [-1.552, 2.686, 24.623], [-3.105, -0.004, 24.623], [-1.553, 4.48, 25.995], [-3.106, 1.79, 25.995], [0.0, 1.79, 25.995]]}}], "run_times": ["structure search with the learned potential PET-MAD, 3 runs (99 to 213 atoms): 614 to 1,655 s each on 16 vCPUs (Intel Xeon).", "r²SCAN relaxation in our DFT code (99 atoms): 128 s on 16 vCPUs (AMD EPYC).", "r²SCAN single point in our DFT code (99 atoms): 176 s on 16 vCPUs (AMD EPYC)."]}